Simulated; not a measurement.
{"conductor": "W (bcc)", "grain_boundary": "asymmetric 52.2° boundary (3 -4 0)/(2 -11 10) (Σ75)", "guest": "C", "series": ["One C atom in each repeat of the asymmetric 52.2° boundary (3 -4 0)/(2 -11 10) (Σ75) of W (bcc)"], "method_of_the_energies": "Plane-wave PAW DFT in our DFT code, at 0 K, without vibrations or spin–orbit coupling. The periodic cell has 294 atoms, and two boundaries about 16 Å apart, which an inversion makes alike. r²SCAN relaxed its atoms (to 0.015 eV/Å, on a coarser mesh, and without the program's test for saddles) and its third vector. The energies are single points on a mesh of 14 k-points in the whole zone, in a single layer along the normal, with a Gaussian smearing of 0.15 eV extrapolated to none, and with the search for lower electronic states on. Those in PBEsol and RPBE are on r²SCAN's structures, scaled evenly to each method's own bulk volume. The plane waves fade out smoothly around 540 eV in r²SCAN, 510 eV in PBEsol and 510 eV in RPBE. The segregation energy is the cost of moving the guest to the boundary from the perfect crystal, so a negative one favours the boundary. In the perfect crystal the guest has the lowest of 2 forms that r²SCAN relaxed, in holes that a learned potential proposed or in an atom's place. That cell is fixed, and has 144 sites and 64 k-points. Any of the host's atoms that are gained or lost count at the bulk's energy. The clean boundary has the same cutoffs and k-points.", "method_of_the_resistance": "Landauer transmission at zero bias between two semi-infinite perfect crystals, from plane-wave PAW DFT in our DFT code, in r²SCAN, PBEsol and LAK (the meta-GGA of Lebeda, Aschebrock and Kümmel), all on one structure. The junction's potential comes from a slab of 430 atoms, with about 15 Å or more of each crystal, k-points that span 38 Å or more, a Gaussian smearing of 0.1 eV and no search for lower electronic states. Each crystal's potential comes from a bulk run of its own. The plane waves fade out smoothly around 540 eV in r²SCAN, 510 eV in PBEsol and 570 eV in LAK. The conductance per area, G, is averaged over the electrons' energies at 300 K, with the atoms at rest, and is summed over 32 inequivalent k-points in r²SCAN, on a fixed mesh of 10×6. With G₁ and G₂ the perfect crystals' ballistic conductances, the specific resistance is 1/G − (1/G₁ + 1/G₂)/2, a formula that takes the arriving electrons' directions to be randomised. 1 fΩ m² is 10⁻¹⁵ Ω m². The junction is one boundary of the periodic cell, cut midway to the next on each side, and not relaxed again. The program's second, refined self-consistent run was left out.", "structure_found_by": "The clean boundary is the lowest that r²SCAN relaxed after a search on learned potentials. The learned potential PET-MAD relaxed one C atom in each of 248 of the boundary's holes, which gave 135 unlike sites that lie within 4 Å of its plane and beside a disturbed atom. This series takes that potential's three lowest, and others spread evenly over its ranks. This one was number 70 from the lowest, and r²SCAN relaxed it, with no annealing. The guests repeat with the cell.", "tests": "For three lone O and C atoms at such boundaries in Ru and Cu, finer meshes at the boundary changed the segregation energy by at most 0.025 eV (2.5%). A finer sum over k-points, with 15 Å of each crystal in place of 11, changed the added resistance by at most 3% of itself. Thicker grains weren't tested with a guest. Without one, grains about 1.7 times as thick changed the resistance by 7% in MoSi2, by 4% in Cu and by under 2% in seven other conductors. On 15 ordered grain boundaries in 11 conductors, 25 Å of each crystal in the slab changed the resistance by at most 0.5%. As a second code, SIESTA with TBtrans repeated 21 of our smaller general boundaries and faults in PBEsol, on the same structures and by the same formula. Of those, 9 had guests, and all were drawn at random. Our DFT code's whole resistance differed from SIESTA's by a median 0.9%, and by at most 19%.", "lab_check": "We found no usable measurement of what a known amount of an impurity adds to a boundary's resistance. On elemental metals' clean boundaries this method missed its lab check, as in earlier studies, since real polycrystals resisted up to several times as much. These energies haven't been compared with measurements.", "geometry": {"chosen": "At random, from the boundaries with unlike planes on the two sides that fit a small periodic cell, are turned by over 15° and lie over 10° from a symmetric one, leaving out those near Σ3 to Σ11. It stands for a general boundary, but isn't a draw from a real film's.", "lower grain": {"plane": "(3 -4 0)", "along_x": "[0 0 -1]"}, "upper grain": {"plane": "(2 -11 10)", "along_x": "[-1 -2 -2]"}, "disorientation_deg": 52.2, "that_smallest_equivalent_rotation's_axis_from_the_boundary's_normal_deg": 90, "sigma": 75, "largest_strain_of_either_grain_in_the_plane_percent": 0.0, "r²SCAN_lattice_constants_A": [3.169, 3.169, 3.169]}, "guests_per_nm2": 0.66, "segregation_energy_eV": {"r²SCAN": -1.52, "PBEsol": -1.5, "RPBE": -1.42}, "resistance": {"r²SCAN": {"specific_resistance_fOhm_m2": 1.7, "conductance_per_fOhm_m2": 0.342, "perfect_crystal's_ballistic_conductance_per_fOhm_m2": {"lower grain": 0.812, "upper grain": 0.82}, "percent_of_channels_reflected": {"lower grain": 57.9, "upper grain": 58.3}, "percent_that_must_reflect_for_want_of_a_channel_at_the_same_wavevector_of_this_cell": {"lower grain": 9.0, "upper grain": 9.0}, "change_in_the_resistance_on_every_other_k_point_percent": 0.9}, "PBEsol": {"specific_resistance_fOhm_m2": 1.55, "conductance_per_fOhm_m2": 0.3743, "perfect_crystal's_ballistic_conductance_per_fOhm_m2": {"lower grain": 0.887, "upper grain": 0.899}, "percent_of_channels_reflected": {"lower grain": 57.8, "upper grain": 58.4}, "percent_that_must_reflect_for_want_of_a_channel_at_the_same_wavevector_of_this_cell": {"lower grain": 8.0, "upper grain": 9.0}, "change_in_the_resistance_on_every_other_k_point_percent": 1.6}, "LAK": {"specific_resistance_fOhm_m2": 2.07, "conductance_per_fOhm_m2": 0.2873, "perfect_crystal's_ballistic_conductance_per_fOhm_m2": {"lower grain": 0.711, "upper grain": 0.707}, "percent_of_channels_reflected": {"lower grain": 59.6, "upper grain": 59.3}, "percent_that_must_reflect_for_want_of_a_channel_at_the_same_wavevector_of_this_cell": {"lower grain": 9.0, "upper grain": 9.0}, "change_in_the_resistance_on_every_other_k_point_percent": -0.8}, "PBEsol+SOC": {"no_result": "It ran out of memory."}}, "its_range_across_methods_as_percent_of_their_mean": 29.2, "resistivity_that_one_such_boundary_across_a_line_every_10_nm_would_add_uOhm_cm": {"r²SCAN": 17.0, "PBEsol": 15.5, "LAK": 20.7}, "the_clean_boundary": {"r²SCAN_energy_J_m2": 2.64, "specific_resistance_fOhm_m2": {"r²SCAN": 1.63, "PBEsol": 1.48, "LAK": 2.01}}, "added_resistance": {"fOhm_m2": {"r²SCAN": 0.07, "PBEsol": 0.08, "LAK": 0.06}, "as_percent_of_the_clean": {"r²SCAN": 4.4, "PBEsol": 5.1, "LAK": 3.2}, "agreement": "Every method has the resistance rise.", "fOhm_m2_on_every_other_k_point": {"r²SCAN": 0.11, "PBEsol": 0.09, "LAK": 0.15}}, "the_boundary": {"about": "In r²SCAN, against the perfect crystal with as many atoms. An atom is disturbed if its dozen or so nearest neighbours lie, as a root mean square, over 0.27 Å from their places on either side. Those counts, the distances and the holes are of the host's atoms alone. A guest's neighbours reach to 1.25 times its shortest bond to another element, allowing for the atoms' sizes.", "guests": [{"height_over_the_boundary's_plane_A": 1.8, "neighbours_A": [["W", 2.01], ["W", 2.04], ["W", 2.17], ["W", 2.22], ["W", 2.22], ["W", 2.23]], "Voronoi_volume_A3": 10.0, "Bader_charge_e": -1.71}], "the_guest_in_the_bulk": {"sort": "an added atom", "neighbours_A": [["W", 1.93], ["W", 1.93], ["W", 2.2], ["W", 2.2], ["W", 2.2], ["W", 2.2]], "Voronoi_volume_A3": 9.3, "Bader_charge_e": -1.73}, "farthest_that_a_host_atom_moved_A": 0.73, "with_the_guests": {"repeat's_area_A2": 150.6, "excess_volume_A3_per_A2": 0.32, "disturbed_atoms_per_nm2": 31.9, "thickness_of_their_layer_A": 5.9, "change_in_pairs_within_3.83_A_per_nm2": {"W–W": -10.6}, "shortest_distances_A": {"W–W": {"here": 2.48, "in_the_bulk": 2.74}}, "roomiest_hole's_distance_to_its_atoms_A": {"here": 2.26, "in_the_bulk": 1.77}}, "clean": {"repeat's_area_A2": 150.6, "excess_volume_A3_per_A2": 0.27, "disturbed_atoms_per_nm2": 31.2, "thickness_of_their_layer_A": 5.3, "change_in_pairs_within_3.83_A_per_nm2": {"W–W": -8.0}, "shortest_distances_A": {"W–W": {"here": 2.43, "in_the_bulk": 2.74}}, "roomiest_hole's_distance_to_its_atoms_A": {"here": 2.26, "in_the_bulk": 1.77}}}, "structure": {"repeat_in_the_plane_A": [[9.507, 0.0, 0.0], [-3.169, 15.8449, 0.0]], "lower_crystal": {"fills_the_heights_below_A": 0.0, "vectors_A": [[-3.169, 0.0, 0.0], [0.0, -15.8449, 0.0], [1.5845, -2.2183, 0.3169]], "atoms_A": [["W", 5.546, 9.032, -0.158]]}, "atoms_between_A": [["W", 0.807, 6.823, 0.147], ["W", 7.14, 6.822, 0.147], ["W", 3.971, 6.825, 0.149], ["W", 5.57, 4.613, 0.444], ["W", -0.767, 4.608, 0.452], ["W", 2.4, 4.607, 0.455], ["W", 7.155, 2.378, 0.746], ["W", 0.808, 2.376, 0.752], ["W", 3.98, 2.376, 0.753], ["W", 5.543, 0.158, 1.107], ["W", 8.714, 0.16, 1.109], ["W", 2.369, 0.16, 1.11], ["W", 0.756, 13.788, 1.446], ["W", 3.93, 13.784, 1.448], ["W", -2.41, 13.788, 1.452], ["W", 2.339, 11.548, 1.761], ["W", -0.83, 11.561, 1.766], ["W", 5.514, 11.561, 1.771], ["W", 7.113, 9.332, 2.081], ["W", 0.787, 9.329, 2.085], ["W", 3.961, 9.333, 2.092], ["W", -0.763, 7.135, 2.396], ["W", 2.408, 7.132, 2.409], ["W", 5.571, 7.132, 2.409], ["W", 7.177, 4.939, 2.649], ["W", 4.002, 4.935, 2.659], ["W", 0.841, 4.937, 2.665], ["W", 5.581, 2.7, 2.914], ["W", 8.756, 2.689, 2.943], ["W", 2.4, 2.687, 2.944], ["W", 3.915, 0.462, 3.321], ["W", 7.105, 0.474, 3.321], ["W", 0.754, 0.469, 3.355], ["W", 2.303, 14.109, 3.641], ["W", 5.475, 14.15, 3.665], ["W", -0.859, 14.129, 3.681], ["W", 3.888, 11.867, 3.947], ["W", 0.724, 11.897, 3.951], ["W", 7.061, 11.89, 3.952], ["W", -0.833, 9.638, 4.276], ["W", 2.405, 9.614, 4.315], ["W", 5.544, 9.629, 4.352], ["W", 7.195, 7.424, 4.66], ["W", 0.859, 7.408, 4.693], ["W", 4.025, 7.427, 4.694], ["W", -0.68, 5.243, 4.882], ["W", 5.657, 5.23, 4.888], ["W", 2.49, 5.237, 4.914], ["W", 7.227, 3.016, 5.027], ["W", 4.061, 3.0, 5.031], ["W", 0.894, 3.01, 5.071], ["W", 5.439, 0.769, 5.497], ["W", 2.222, 0.762, 5.659], ["W", 8.55, 0.78, 5.776], ["W", 3.788, 14.437, 5.875], ["W", -2.583, 14.46, 5.962], ["W", 0.632, 14.479, 5.998], ["W", 5.36, 12.236, 6.044], ["W", 2.217, 12.21, 6.087], ["W", -0.957, 12.305, 6.133], ["W", 0.705, 9.93, 6.308], ["W", 7.122, 9.936, 6.519], ["W", 4.038, 9.943, 6.603], ["W", 5.742, 7.653, 7.021], ["W", -0.637, 7.658, 7.034], ["W", 7.364, 5.41, 7.098], ["W", 4.228, 5.385, 7.127], ["W", 5.853, 2.988, 7.136], ["W", 2.693, 3.06, 7.143], ["W", 2.572, 7.662, 7.171], ["W", -0.512, 3.186, 7.172], ["W", 1.038, 5.433, 7.194], ["W", 2.746, 15.791, 8.124], ["W", 3.634, 12.585, 8.327], ["W", 2.072, 10.36, 8.335], ["W", -0.628, 11.009, 8.358], ["W", 6.254, 11.809, 8.376], ["W", 5.214, 14.805, 8.377], ["W", 0.959, 13.305, 8.434], ["W", -1.652, 14.018, 8.445], ["W", 3.038, 0.452, 8.644], ["W", 0.389, 1.158, 8.744], ["W", 7.24, 1.912, 9.084], ["W", 4.396, 2.755, 9.233], ["W", 1.653, 3.473, 9.399], ["W", 5.942, 4.962, 9.422], ["W", 8.588, 4.265, 9.442], ["C", 1.5, 15.09, 9.541], ["W", 3.24, 5.673, 9.552], ["W", 7.522, 7.174, 9.59], ["W", 0.634, 6.452, 9.61], ["W", 4.905, 7.856, 9.683], ["W", 2.346, 8.53, 10.078], ["W", -0.252, 9.252, 10.161], ["W", 6.608, 9.979, 10.175], ["W", 4.039, 10.797, 10.328], ["W", 1.366, 11.573, 10.55], ["W", -1.287, 12.269, 10.596], ["W", 5.598, 13.053, 10.623], ["W", 2.937, 13.829, 10.66], ["W", -2.365, 15.261, 10.862], ["W", 0.16, 14.466, 10.945], ["W", 7.71, 0.142, 10.968], ["W", 5.018, 0.836, 11.064], ["W", 2.353, 1.603, 11.249], ["W", -0.295, 2.349, 11.374], ["W", 6.545, 3.108, 11.466], ["W", 3.891, 3.849, 11.593], ["W", 1.231, 4.592, 11.725], ["W", 8.092, 5.346, 11.772], ["W", 5.463, 6.079, 11.842], ["W", 2.835, 6.78, 11.996], ["W", 0.198, 7.52, 12.119], ["W", 7.066, 8.253, 12.17], ["W", 4.458, 8.999, 12.293], ["W", 1.834, 9.742, 12.461], ["W", -0.821, 10.47, 12.551], ["W", 6.069, 11.224, 12.625], ["W", 3.454, 11.983, 12.738], ["W", 0.796, 12.708, 12.884], ["W", -1.871, 13.456, 12.967], ["W", 5.01, 14.202, 13.019], ["W", 2.371, 14.936, 13.139], ["W", -0.285, 15.681, 13.269], ["W", 0.238, 0.565, 13.35], ["W", 7.091, 1.3, 13.442], ["W", 4.456, 2.038, 13.563], ["W", 1.805, 2.777, 13.686], ["W", 8.655, 3.518, 13.79], ["W", 6.014, 4.261, 13.881], ["W", 3.378, 4.996, 14.007], ["W", 0.729, 5.738, 14.117], ["W", 7.589, 6.479, 14.204], ["W", 4.964, 7.215, 14.303], ["W", 2.336, 7.954, 14.438], ["W", -0.307, 8.69, 14.533], ["W", 6.563, 9.434, 14.626], ["W", 3.939, 10.178, 14.741], ["W", 1.306, 10.918, 14.86], ["W", -1.34, 11.657, 14.957], ["W", 5.525, 12.403, 15.058], ["W", 2.896, 13.143, 15.164], ["W", 0.252, 13.882, 15.28], ["W", -2.398, 14.62, 15.368], ["W", 4.465, 15.357, 15.469], ["W", 4.994, 0.251, 15.583], ["W", 2.351, 0.992, 15.699]], "upper_crystal": {"fills_the_heights_above_A": 15.742, "vectors_A": [[-9.507, 0.0, 0.0], [3.169, -15.8449, 0.0], [-2.6408, 0.7394, 0.1056]], "atoms_A": [["W", 9.208, 1.726, 15.795]]}}, "run_times": ["relaxations of the guest in the boundary's holes, on the learned potential PET-MAD (294 atoms): 970 s on 32 vCPUs (AMD EPYC).", "r²SCAN relaxation of the boundary with its guest, in our DFT code (294 atoms): 1,621 s on 32 vCPUs (Intel Xeon).", "r²SCAN single points of the grains' perfect crystals, in our DFT code (1 atoms): 8 s on 16 vCPUs (AMD EPYC).", "r²SCAN relaxation of the clean boundary, in our DFT code (292 atoms): 333 s on 32 vCPUs (Intel Xeon).", "relaxations of the guest in the perfect crystal's holes, on the learned potential PET-MAD (145 atoms): 57 s on 32 vCPUs (AMD EPYC).", "r²SCAN relaxation of the guest in the perfect crystal, in our DFT code, 2 runs (144 to 145 atoms): 381 to 758 s each on 16 vCPUs (AMD EPYC, Intel Xeon).", "r²SCAN single point of the perfect supercell, in our DFT code (144 atoms): 247 s on 16 vCPUs (Intel Xeon).", "r²SCAN single point of the guest in the perfect crystal, in our DFT code (145 atoms): 94 s on one H100.", "r²SCAN single point of the perfect supercell, in our DFT code (144 atoms): 69 s on one H100.", "PBEsol relaxation of the bulk, in our DFT code (1 atoms): 9 s on one H200.", "PBEsol single point of the guest in the perfect crystal, in our DFT code (145 atoms): 56 s on one H100.", "PBEsol single point of the perfect supercell, in our DFT code (144 atoms): 40 s on one H100.", "RPBE relaxation of the bulk, in our DFT code (1 atoms): 7 s on one H200.", "RPBE single point of the guest in the perfect crystal, in our DFT code (145 atoms): 57 s on one H100.", "RPBE single point of the perfect supercell, in our DFT code (144 atoms): 38 s on one H100.", "r²SCAN single point of the bicrystal with its guests, in our DFT code (294 atoms): 165 s on one H100.", "r²SCAN single points of the grains' perfect crystals, in our DFT code (1 atoms): 14 s on one H100.", "PBEsol single point of the bicrystal with its guests, in our DFT code (294 atoms): 94 s on one H100.", "PBEsol single points of the grains' perfect crystals, in our DFT code (1 atoms): 24 s on one H100.", "RPBE single point of the bicrystal with its guests, in our DFT code (294 atoms): 100 s on one H100.", "RPBE single points of the grains' perfect crystals, in our DFT code (1 atoms): 13 s on one H100.", "r²SCAN single point of the bicrystal, in our DFT code (292 atoms): 171 s on one H100.", "PBEsol single point of the bicrystal, in our DFT code (292 atoms): 103 s on one H100.", "RPBE single point of the bicrystal, in our DFT code (292 atoms): 94 s on one H100.", "r²SCAN transmission in our DFT code, 2 runs (429 to 430 atoms): 741 to 804 s each on one H100.", "PBEsol transmission in our DFT code, 2 runs (429 to 430 atoms): 771 to 784 s each on one H100.", "LAK transmission in our DFT code, 2 runs (429 to 430 atoms): 842 to 926 s each on one H100.", "transmission in our DFT code, with no result as it ran out of memory, 4 runs: 33 to 43 s each on one H100.", "PBEsol+SOC transmission in our DFT code, in which at least one calculation stopped for want of memory, 4 runs: 847 to 2,347 s each on 32 vCPUs (AMD EPYC, Intel Xeon).", "r²SCAN relaxation of the boundary with its guests taken out again, in our DFT code (292 atoms): 2,177 s on 32 vCPUs (AMD EPYC 9755)."]}